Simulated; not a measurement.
{"formula": "Nb3SI3Br4", "space_group": "P3m1", "property": "relaxed structure and formation energy", "method": {"name": "r²SCAN+rVV10", "program": "dft", "known_error": "On layered crystals in our tests, it missed measured formation enthalpies by 0.08 eV per atom and volumes by 1.9% on average. Its competing phases and elements may have used any of our builds. Put on one zero, their energies agreed within 0.13 meV per atom in nine of ten, but about one magnetic run in fifty ended in another state."}, "notes": ["A learned potential took the relaxation's first steps, and DFT finished it. No distortion of lower symmetry was looked for, except any that an order of spins or orbitals brings, so the crystal may be unstable against one.", "The values with spin–orbit coupling rest on a further run, with no atom moved. All the others leave it out.", "In our tests the cohesive energies of 22 transition metals missed by 0.4 eV per atom on average, and a compound carries its elements' errors in proportion.", "A label such as Br1 counts that element's sites, in the structure's order.", "Our list of phases has no other structure of this formula, so none was compared."], "caution": "Some of these results are doubtful; see the notes after them.", "values": {"formation_energy_eV_per_atom": -1.007, "energy_above_hull_meV_per_atom": 13, "cohesive_energy_eV_per_atom": 4.07, "band_gap_eV": 0.91, "gap_is_direct": true, "least_direct_gap_eV": 0.91, "density_g_per_cm3": 5.47, "volume_Å3_per_atom": 27.88, "magnetic_order": "none", "formation_energy_with_spin_orbit_eV_per_atom": -1.0, "band_gap_with_spin_orbit_eV": 0.82, "least_direct_gap_with_spin_orbit_eV": 0.82, "dimensions_of_bonding": 2, "is_polar": true, "nearest_neighbours_Å": {"Nb–S": 2.39, "Nb–Br": 2.56, "Nb–I": 2.88}, "neighbours": {"Nb": "1 S at 2.39 Å, 3 Br (2 at 2.56 and 1 at 2.90 Å), 2 I at 2.88 Å and 2 Nb at 2.89 Å [NbSBr₃I₂ octahedron, uneven bonds, angles 78 to 108°]", "S": "3 Nb at 2.39 Å", "I": "2 Nb at 2.88 Å (101° apart)", "Br1": "3 Nb at 2.90 Å", "Br2": "2 Nb at 2.56 Å (69° apart)"}, "lowest_mixture_of_other_formulas": [{"formula": "Nb3SI4Br3", "space_group": "P3m1", "share_of_atoms": 0.75, "formation_energy_eV_per_atom": -0.961, "structure_is_from": "OQMD"}, {"formula": "Nb3SBr7", "space_group": "P3m1", "share_of_atoms": 0.25, "formation_energy_eV_per_atom": -1.196, "structure_is_from": "the Materials Project"}], "energy_above_that_mixture_meV_per_atom": 13}, "structure": {"cell": {"a": 7.358, "c": 6.541}, "sites": [["Nb", "3d", 0.1311, 0.8689, 0], ["S", "1a", 0, 0, 0.2621], ["I", "3d", 0.5025, 0.4975, 0.2458], ["Br", "1b", "1/3", "2/3", 0.797], ["Br", "3d", 0.8332, 0.1668, 0.7433]], "relaxed_in": "r²SCAN+rVV10", "before_relaxation": {"source": "a calculated one, made by putting other elements into a structure from the Materials Project or the Crystallography Open Database and relaxing it with the learned potential PET-OMat", "space_group": "P3m1", "cell": {"a": 7.447, "c": 7.011}, "sites": [["Nb", "3d", 0.1315, 0.8685, 0], ["S", "1a", 0, 0, 0.2436], ["I", "3d", 0.503, 0.497, 0.2292], ["Br", "1b", "1/3", "2/3", 0.8112], ["Br", "3d", 0.836, 0.164, 0.7559]]}}, "notes_on_the_results": {"notes": ["The hull is built from a list of measured and predicted phases of these elements, in the same method. Most of those were relaxed by a learned potential and then loosely by DFT, which in a few left the potential's cell as it was. Where a further search of such a phase's structure and magnetic order ended lower and lowers the hull, that result counts.", "Through its 1 S, 2 I and 3 Br, Nb shares edges with 4 Nb.", "The strongest bonds, judged by their lengths, form layers, and the shortest contact between those is S–Br at 3.80 Å.", "The formation energy is relative to bcc Nb, orthorhombic S₈, solid I₂ and solid Br₂.", "No lower state came from starting with parallel or opposed spins.", "The band gap is direct, at Γ. The valence bands are as high at a point near k = (0.11, 0.11, 0), to within 0.01 eV. Here k is in the reciprocal axes of the conventional cell.", "At its size, the gap in r²SCAN+rVV10 is typically 20 to 40% too narrow, by our tests, and can be under half the real one."]}, "run_times": {"relaxation_and_ground_state": ["The learned potential PET-MAD, first guess at the structure, which DFT may not use (11 atoms): 20 s on 4 vCPUs (AMD EPYC).", "r²SCAN+rVV10 single point, 5 runs (11 atoms): from 7 s (48 k-points) to 19 s (48 k-points, spin-polarised, light settings) on 4 vCPUs (Intel Xeon), summing to 68 s.", "r²SCAN+rVV10 relaxation, 2 runs (11 atoms): 17 s (150 k-points, 2 steps) and 28 s (80 k-points, 8 steps) on 16 vCPUs (Intel Xeon).", "r²SCAN+rVV10 single point with band energies (11 atoms, 5×5×5 k-mesh, bands at 74 k-points): 9 s on 16 vCPUs (AMD EPYC).", "r²SCAN+rVV10 single point with band energies (11 atoms, 5×5×5 k-mesh, bands at 13 k-points): 14 s on 4 vCPUs (Intel Xeon).", "r²SCAN+rVV10+SOC single point with band energies (11 atoms, 48 k-points, bands at 10 k-points): 9 s on 16 vCPUs (AMD EPYC).", "Together these used 24 vCPU-minutes."]}}